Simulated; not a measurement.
{"title": "XeF₂ breaking its Xe–F bond, on bare Pd(111)", "sort": "an etchant's dissociation", "process": "chemical etching, by neutral molecules or atoms in a vacuum, with no ions, light or solvent", "equation": "the surface + XeF₂(g) → F (on 3 Pd) + XeF (on 1 Pd)", "notation": "A star marks an atom that is bound to the rest of the solid, a dot a dangling bond, and (g) one molecule or atom in the gas.", "surface": "bare Pd(111).", "molecules": ["XeF₂, xenon difluoride"], "series": [{"series": "A molecule breaks one of its bonds on a bare surface (the surface: bare Pd(111))", "what_changes": "the etchant", "here": "XeF₂"}, {"series": "A molecule breaks one of its bonds on a bare surface (the etchant: XeF₂)", "what_changes": "the surface and its site", "here": "bare Pd(111)"}], "method": {"slab": "The slab was cut from the bulk crystal, with 4 atomic layers. The lowest 2 are held at the bulk's places. For this record DFT relaxed all but the 32 held atoms of the slab's 64 (Pd₆₄), in a periodic cell of 11.00 by 11.00 Å at 120° (1.05 nm²) that is 27.5 Å high.", "dft": "Plane-wave PAW DFT, with a cutoff of 570 eV (around which the plane waves fade out), a 3×3 mesh of k-points shifted from Γ by 0.5 and 0.5 of a step, Gaussian smearing of 0.2 eV and a dipole correction. Each gas is one molecule in a box, at the same cutoff. Structures were converged on r²SCAN+rVV10's own forces, to 0.03 eV/Å unless a doubt says otherwise, by our optimiser, in which a learned potential only chooses the next point. Each energy is then a single point with a search for lower electronic states, magnetic ones included. That search keeps the metal's magnetic order.", "search": "Paths were searched with the potential PET-MAD (PET-MAD-S 1.6, learned from r²SCAN without spin), with D3(BJ) added. From 1 choice of reacting atoms it relaxed 80 poses with the bonds half made, tried to climb from 16 of them to saddles, and drove the bonds from 10 other starts, and found 10 paths, repeats included. One of the lowest paths was then tried in DFT. A lower path, or another reaction altogether, may exist. Any barrier between the gas and the path's start wasn't searched for in DFT. Beside those counts, a second search from 34 new starts, with another learned potential, offered DFT two further paths. The lowest product was sought from poses of the whole gas, and then by 414 relaxations in another learned potential, with the fragments set down at random sites or as in like cases' products. DFT relaxed 5 of the forms that those searches gave. The times that are listed leave out those searches' runs on the potentials.", "zero_point_terms": "They are harmonic, from the vibrations of 4 atoms at and around the reacting bonds, with all the others held.", "warnings": "The optimiser's points go through the program's interface for dynamics, which can warn of a trajectory's energy whenever the search jumps to an unrelated structure. A real change of electronic state at a given structure shows against its single point, and is then listed as a doubt."}, "known_errors": ["This sort of step hasn't been checked against measurements. Where 17 saddles from the same search were set against experiments, mostly for small molecules on silicon and metals, r²SCAN+rVV10's energy from the gas was off by 0.38 eV on average (70% of their mean size), and too low in 16. In a related check of 14 measured bonds of H, O, Cl and I atoms to metals, r²SCAN+rVV10 overbound by a mean 12% (28% in the four with a halogen), where RPBE erred by 5%.", "In a random 44 steps with a whole barrier, a harder search from another seed moved that by a mean 0.04 eV (3%), and lowered no highest saddle by over 0.05 eV, but in two it found only a barrier 0.3 or 0.5 eV (5 or 48%) higher. Of eight with a partial or stray path, it lowered one by 1.05 eV (75% of those barriers' mean). Of 11 with no barrier, it gave a saddle in one. ", "Energies are electronic ones, extrapolated to no smearing, with no zero-point, thermal or entropy terms and no spin–orbit coupling. They hold for this slab and coverage, and the slab's size wasn't varied for this case."], "doubts": ["Some of these results are doubtful; see the notes after them."], "reacting_bonds": {"mechanism_searched": "One Xe–F bond parts. The halves were drawn towards open atoms of the surface, but are free to end anywhere, or to part further.", "site_and_mechanism": "with only F drawn to Pd", "bonds_to_break": ["F66–Xe65"], "pairs_that_the_search_drew_together": ["Pd49–F66"]}, "outcome": "No barrier was found along this path. DFT followed it downhill to the reacted state. It starts 0.17 eV below the reactants apart, with the gas's nearest atom 3.4 Å from one of the surface's.", "values": [{"quantity": "barrier from the path's start to its end", "definition": "No saddle was found, in r²SCAN+rVV10. The other methods didn't test that.", "eV": {"r²SCAN+rVV10": 0.0}}, {"quantity": "reaction energy", "definition": "The energy of the path's end less that of the reactants apart. It's negative where the step releases energy. The product is the minimum in which this path ends, and may not be the lowest.", "eV": {"r²SCAN+rVV10": -1.84, "rev-vdW-DF2": -1.38, "RPBE": -0.63}, "zero_point_term_to_add_eV": {"r²SCAN+rVV10": -0.01}}], "notes": ["A separate search over sites and conformers found no product of this equation alone that lies more than 0.05 eV below this path's.", "In rev-vdW-DF2 the atoms' moments differ much from r²SCAN+rVV10's in the surface before the step and the path's end.", "In RPBE the atoms' moments differ much from r²SCAN+rVV10's in the surface before the step and the path's end."], "states": {"about": "All of these are r²SCAN+rVV10's, unless a key names another method. An atom's number is its place in the cell, and a bonded neighbour is any atom within about 1.3 times the sum of the covalent radii, which at a saddle can be a mere contact. Energies count from the surface before the step, with any arriving gas far away. Atoms' moments are Hirshfeld's. Where a molecule has no bound empty level, its LUMO is a state of its box. A d band's centre is taken from 10 eV below the Fermi level to 5 eV above. The dipole is the whole cell's, and is positive where its positive end is on top.", "in_order": [{"state": "the surface before the step", "is": "a minimum", "bonded_neighbours_Å": {"Pd49": "9 Pd at 2.75 to 2.76"}, "bader_charges_e": {"Pd49": -0.04}, "moments_muB": {"cell": 25.02, "Pd49": 0.33}, "work_function_eV": 5.27, "d_band_centres_from_the_fermi_level_eV": {"Pd49": -1.94}, "cell's_moment_by_method_muB": {"r²SCAN+rVV10": 25.0, "rev-vdW-DF2": 0.0, "RPBE": 0.0}, "dipole_e_Å": 0.0}, {"state": "the arriving gas", "is": "a molecule of XeF₂", "lengths_Å": {"F66–Xe65": 1.99}, "bonded_neighbours_Å": {"Xe65": "F66 1.99, F67 1.99", "F66": "Xe65 1.99"}, "bader_charges_e": {"Xe65": 1.21, "F66": -0.6}, "homo_lumo_gap_eV": {"r²SCAN+rVV10": 4.71}}, {"state": "the path's start", "is": "no minimum, but the point from which DFT's free relaxation began, as the potential's search placed it", "energy_eV": -0.17, "lengths_Å": {"F66–Xe65": 2.01, "Pd49–F66": 3.41}}, {"state": "the path's end", "is": "a minimum", "energy_eV": -1.84, "lengths_Å": {"F66–Xe65": 4.4, "Pd49–F66": 2.23}, "bonded_neighbours_Å": {"Pd49": "F66 2.23, 9 Pd at 2.69 to 2.87", "Xe65": "F67 2.18, Pd51 2.62", "F66": "Pd54 2.22, Pd50 2.22, Pd49 2.23"}, "bader_charges_e": {"Pd49": 0.15, "Xe65": 0.52, "F66": -0.64, "sum over the atoms from the gas": -0.72}, "moments_muB": {"cell": 25.31, "Pd49": 0.42, "Xe65": -0.02, "F66": 0.1}, "work_function_eV": 6.77, "dipole_e_Å": -0.87, "other_bonds_since_the_reactants": "Pd50–F66, Pd51–Xe65 and Pd54–F66 formed"}]}, "structures": {"about": "Positions in Å of the reacting groups and the atoms that hold them, with the vacuum along +z. The minima and saddles are r²SCAN+rVV10's. The slab is periodic in its plane, so two bonded atoms may be printed a cell apart.", "the path's start": "Pd49 0.00 6.35 12.76; Pd50 -1.37 8.74 12.74; Pd51 -2.75 11.12 12.73; Pd54 1.38 8.73 12.74; Xe65 -0.36 7.05 18.11; F66 -0.30 6.95 16.11; F67 -0.42 7.14 20.11", "the path's end": "Pd49 0.00 6.29 12.73; Pd50 -1.43 8.76 12.73; Pd51 -2.76 11.13 12.79; Pd54 1.44 8.77 12.73; Xe65 -2.67 11.23 15.41; F66 0.00 7.95 14.22; F67 -2.61 11.31 17.59"}, "notes_on_the_results": {"doubts": ["r²SCAN+rVV10 makes this slab magnetic, which is probably an artefact of the functional, and an adsorbate that quenches its moments pays for that."]}, "run_times": ["search for the step's paths with the learned potential PET-MAD and D3(BJ) (67 atoms): 378 s on 16 vCPUs (Intel Xeon).", "starts for a second search with the learned potential PET-MAD and D3(BJ) (67 atoms): 251 s on 8 vCPUs (AMD EPYC).", "searches for saddles and their ends with a learned potential, and not DFT (67 atoms): 67 s on one shared H100.", "single points on a second search's paths with the learned potential PET-MAD and D3(BJ) (67 atoms): 41 s on 4 vCPUs (AMD EPYC).", "r²SCAN+rVV10 relaxation, with the learned potential PET-MAD choosing the steps, 6 runs (64 to 67 atoms): 442 to 2,180 s each on 32 vCPUs (AMD EPYC 9755, Intel Xeon, Intel Xeon 6975P-C).", "r²SCAN+rVV10 single point, with a search for lower electronic states, 8 runs (64 to 67 atoms): 269 to 725 s each on 32 vCPUs (AMD EPYC, AMD EPYC 9755, Intel Xeon, Intel Xeon 6975P-C).", "r²SCAN+rVV10 relaxation of a molecule in the DFT code, with the learned potential PET-MAD choosing the steps (3 atoms): 23 s on 8 vCPUs (AMD EPYC).", "r²SCAN+rVV10 single point of a molecule in the DFT code, with a search for lower electronic states (3 atoms): 21 s on 8 vCPUs (AMD EPYC).", "r²SCAN+rVV10 search for saddles and their ends in the DFT code, with the learned potential PET-MAD choosing the steps (67 atoms): 2,048 s on 32 vCPUs (AMD EPYC).", "rev-vdW-DF2 single point of a molecule in the DFT code, with a search for lower electronic states (3 atoms): 26 s on 8 vCPUs (Intel Xeon).", "RPBE single point of a molecule in the DFT code, with a search for lower electronic states (3 atoms): 15 s on 8 vCPUs (Intel Xeon).", "rev-vdW-DF2 single point, with a search for lower electronic states, 2 runs (64 to 67 atoms): 128 to 236 s each on 32 vCPUs (AMD EPYC).", "RPBE single point, with a search for lower electronic states, 2 runs (64 to 67 atoms): 393 to 1,011 s each on 32 vCPUs (Intel Xeon).", "r²SCAN+rVV10 force constants by finite differences in the DFT code, 2 runs (64 to 67 atoms): 783 to 1,984 s each on 32 vCPUs (Intel Xeon).", "r²SCAN+rVV10 force constants by finite differences in the DFT code (3 atoms): 111 s on 8 vCPUs (Intel Xeon)."]}